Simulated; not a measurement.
{"formula": "FeCo2B", "space_group": "Pnma", "property": "orbital make-up of the electronic states", "method": {"name": "r²SCAN, with Löwdin's projections of the states", "program": "our DFT code", "known_error": "In our tests on 61 crystals, our DFT code and VASP agreed within 0.05 eV on a centre and 1 point on a share nine times in ten, but another choice of orbitals often changes a share by 10 to 60% of itself, and typically moves a centre by 0.1 eV, or by 0.3 for an early metal's d and 0.7 for a metal's p."}, "notes": ["Our DFT code projects the states on free atoms' orbitals, made orthogonal by Löwdin's method, and our own script averages over energy, so counts and shares are approximate.", "A shell's centre is the mean energy of the middle 80% of its filled states, over all its element's atoms, and its marks are the means around their 10% and 90% points. Its count includes its share of the bonds, so a formally empty shell has one too.", "Energies are from the Fermi level, and states are counted down to −12 eV, or −17 for B 2p. A shell may have gaps between its marks, so its centre is a mean and needn't be a level. Weight in a distant band can pull a mark far out, and the centre too.", "Densities of states are of both spins, and are converged to about 5%, except beside narrow peaks and in dips. Those at the Fermi level are averaged over about 0.1 eV, so beside a steep edge they take in its tail.", "The rest of the states lies in shells that aren't named, such as most elements' outer s, or in no orbital, as between the atoms. Most metals' empty p shells aren't projected on, so their neighbours' counts and shares take in part of that weight.", "The remaining notes are on the crystal's structure and ground state.", "r²SCAN puts the magnetic metals Cr, Fe and Co too low in energy beside many of their compounds, so one that has been made can seem unstable, most of all where that element is among its competing phases.", "r²SCAN can give a metal moments that are too large, or that the real one lacks, and can choose the wrong order."], "values": {"filled_shells": {"Fe 3d": {"electrons_per_atom": 6.6, "centre_eV": -3.5, "lower_mark_eV": -5.7, "upper_mark_eV": -1.4}, "Co 3d": {"electrons_per_atom": 7.8, "centre_eV": -2.91, "lower_mark_eV": -5.3, "upper_mark_eV": -1.0}, "B 2p": {"electrons_per_atom": 2.9, "centre_eV": -4.96, "lower_mark_eV": -7.2, "upper_mark_eV": -1.9}}, "states_at_the_fermi_level_per_eV_per_atom": 0.59, "mean_states_per_eV_per_atom_in_ranges_from_the_fermi_level": {"−1.5 to 0 eV": 0.62, "−0.3 to 0 eV": 0.53, "0 to 0.3 eV": 0.74, "0 to 1.5 eV": 0.93}, "shares_at_the_fermi_level_percent": {"Co 3d": 65, "Fe 3d": 21, "B 2p": 7, "the rest": 7}, "states_at_the_fermi_level_per_eV_per_atom_of_its_element": {"Fe 3d": 0.5, "Co 3d": 0.76, "B 2p": 0.17}}, "structure": {"cell": {"a": 5.255, "b": 6.524, "c": 4.44}, "sites": [["Fe", "4c", 0.0196, 0.25, 0.1228], ["Co", "8d", 0.1786, 0.0523, 0.656], ["B", "4c", 0.3886, 0.25, 0.9202]], "relaxed_in": "r²SCAN", "starting_structure": "a calculated one from the Materials Project"}, "ground_state": {"method": "r²SCAN", "program": "our DFT code", "energy_above_hull_meV_per_atom": 74, "magnetic_order": "ferromagnetic"}, "notes_on_the_results": {"notes": ["Within 1.5 eV of the Fermi level the density of states, per eV and atom and averaged over about 0.1 eV, is highest (1.24) at +1.00 eV. Within 1.5 eV of the Fermi level it is lowest (0.38) at −0.40 eV."]}, "run_times": {"this_property": ["Our DFT code, r²SCAN single point with density of states (16 atoms, 336 k-points, 1,950-point k-mesh for the density of states, spin-polarised): 2.5 min on 16 vCPUs (Intel Xeon)."]}}